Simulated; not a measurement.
{"series": "Ions by the loss of OEt from Hf(OEt)X, in the gas", "what_changes": "the ligand X", "about": "These values are gathered from the members' own records, and the series may have further members that aren't given here. A pair of members is compared in the methods that have both. The methods disagree on it if two put it in opposite orders, each by more than any stated margin, and it's otherwise too close to tell if one is within that margin. Signs are counted likewise. A percentage is null where the mean size is within the margin. Agreement between methods doesn't show that they're right.", "quantities": [{"quantity": "the threshold at 0 K of dissociative attachment, with the electron on what is lost, in eV", "methods_and_checks": ["A threshold is the least energy that an electron has to bring for the parts at rest, with no barrier or resonance calculated, and a negative one means that the step gives out energy. Single points in PySCF, in a triple-zeta basis with diffuse functions (quadruple zeta for CCSD(T)), on ωB97X-D3(BJ) structures, with a shared spin–orbit shift and, unless the value is vertical, zero-point energy. A member may never have been made. Each ion has the lowest form that any start reached. Other isomers weren't searched for, and may lie lower. Thresholds of attachment aren't checked against measurements."], "members": [{"member": "e⁻ + HfCl(OEt) → HfCl + OEt⁻ (X = Cl)", "note": "In the reference determinant of B2GP-PLYP-D3(BJ), HfCl is a mixture of spins (⟨S²⟩ is 0.90, against 0.75 for a pure doublet), which makes B2GP-PLYP-D3(BJ) less sure.", "ωB97M-V": 3.76, "PBE0-D3(BJ)": 3.7, "r²SCAN-D4": 3.77, "B2GP-PLYP-D3(BJ)": 3.92, "CCSD(T)": 3.81}, {"member": "e⁻ + Hf(NMe2)(OEt) → Hf(NMe2) + OEt⁻ (X = NMe2, dimethylamido)", "ωB97M-V": 3.53, "PBE0-D3(BJ)": 3.49, "r²SCAN-D4": 3.36, "B2GP-PLYP-D3(BJ)": 3.66, "CCSD(T)": 3.63}, {"member": "e⁻ + Hf(OEt)2 → Hf(OEt) + OEt⁻ (X = OEt, ethoxo)", "ωB97M-V": 3.56, "PBE0-D3(BJ)": 3.51, "r²SCAN-D4": 3.35, "B2GP-PLYP-D3(BJ)": 3.69, "CCSD(T)": 3.63}], "agreement": {"margin": 0.05, "all methods": {"on_each_member's_sign": {"agree": 3, "disagree": 0}, "on_each_pair's_order": {"agree": 2, "disagree": 0, "too_close_to_tell": 1}}, "PBE0-D3(BJ) against ωB97M-V": {"on_each_member's_sign": {"agree": 3, "disagree": 0}, "on_each_pair's_order": {"agree": 2, "disagree": 0, "too_close_to_tell": 1}, "mean_difference": -0.05, "mean_absolute_difference_as_percent_of_the_mean_size": 1.4, "mean_absolute_difference_in_changes_between_members_as_percent_of_their_mean_size": 8.7}, "r²SCAN-D4 against ωB97M-V": {"on_each_member's_sign": {"agree": 3, "disagree": 0}, "on_each_pair's_order": {"agree": 2, "disagree": 0, "too_close_to_tell": 1}, "mean_difference": -0.123, "mean_absolute_difference_as_percent_of_the_mean_size": 3.6, "mean_absolute_difference_in_changes_between_members_as_percent_of_their_mean_size": 95.7}, "B2GP-PLYP-D3(BJ) against ωB97M-V": {"on_each_member's_sign": {"agree": 3, "disagree": 0}, "on_each_pair's_order": {"agree": 2, "disagree": 0, "too_close_to_tell": 1}, "mean_difference": 0.14, "mean_absolute_difference_as_percent_of_the_mean_size": 3.9, "mean_absolute_difference_in_changes_between_members_as_percent_of_their_mean_size": 13.0}, "CCSD(T) against ωB97M-V": {"on_each_member's_sign": {"agree": 3, "disagree": 0}, "on_each_pair's_order": {"agree": 2, "disagree": 0, "too_close_to_tell": 1}, "mean_difference": 0.0733, "mean_absolute_difference_as_percent_of_the_mean_size": 2.0, "mean_absolute_difference_in_changes_between_members_as_percent_of_their_mean_size": 21.7}}}, {"quantity": "the threshold at 0 K of dissociative ionisation, in eV", "methods_and_checks": ["A threshold is the least energy that an electron has to bring for the parts at rest, with no barrier or resonance calculated, and a negative one means that the step gives out energy. Single points in PySCF, in a triple-zeta basis with diffuse functions (quadruple zeta for CCSD(T)), on ωB97X-D3(BJ) structures, with a shared spin–orbit shift and, unless the value is vertical, zero-point energy. A member may never have been made. Each ion has the lowest form that any start reached. Other isomers weren't searched for, and may lie lower. The check that follows covers only the members that are marked as within it. On 16 measured thresholds of dissociative ionisation (of halomethanes, three hydrides and three carbonyls), ωB97M-V is off by a mean of 0.25 eV (2.1%), which passes the limit of 3% that was set beforehand, as do its trends."], "members": [{"member": "e⁻ + HfCl(OEt) → HfCl⁺ + OEt + 2 e⁻ (X = Cl)", "note": "In ωB97M-V, HfCl⁺ is a mixture of spins (⟨S²⟩ is 0.39, against 0.00 for a pure singlet), and no energy is corrected for that. Its own record has more doubts.", "ωB97M-V": 12.29, "PBE0-D3(BJ)": 12.07, "r²SCAN-D4": 12.1, "B2GP-PLYP-D3(BJ)": 12.49, "CCSD(T)": 12.54}, {"member": "e⁻ + Hf(NMe2)(OEt) → Hf(NMe2)⁺ + OEt + 2 e⁻ (X = NMe2, dimethylamido)", "note": "In the reference determinant of CCSD(T), Hf(NMe2)⁺ is a mixture of spins (⟨S²⟩ is 0.42, against 0.00 for a pure singlet), which makes CCSD(T) less sure. OEt keeps 1 imaginary mode, of up to 64i cm⁻¹, which pushing the atoms that way didn't remove.", "ωB97M-V": 10.97, "PBE0-D3(BJ)": 10.85, "r²SCAN-D4": 10.73, "B2GP-PLYP-D3(BJ)": 11.07, "CCSD(T)": 11.22}, {"member": "e⁻ + Hf(OEt)2 → Hf(OEt)⁺ + OEt + 2 e⁻ (X = OEt, ethoxo)", "note": "In the reference determinant of CCSD(T), Hf(OEt)⁺ is a mixture of spins (⟨S²⟩ is 0.42, against 0.00 for a pure singlet), which makes CCSD(T) less sure. OEt keeps 1 imaginary mode, of up to 64i cm⁻¹, which pushing the atoms that way didn't remove.", "ωB97M-V": 11.12, "PBE0-D3(BJ)": 11.0, "r²SCAN-D4": 10.85, "B2GP-PLYP-D3(BJ)": 11.22, "CCSD(T)": 11.33}], "agreement": {"margin": 0.05, "all methods": {"on_each_member's_sign": {"agree": 3, "disagree": 0}, "on_each_pair's_order": {"agree": 3, "disagree": 0}}, "PBE0-D3(BJ) against ωB97M-V": {"on_each_member's_sign": {"agree": 3, "disagree": 0}, "on_each_pair's_order": {"agree": 3, "disagree": 0}, "mean_difference": -0.153, "mean_absolute_difference_as_percent_of_the_mean_size": 1.3, "mean_absolute_difference_in_changes_between_members_as_percent_of_their_mean_size": 7.6}, "r²SCAN-D4 against ωB97M-V": {"on_each_member's_sign": {"agree": 3, "disagree": 0}, "on_each_pair's_order": {"agree": 3, "disagree": 0}, "mean_difference": -0.233, "mean_absolute_difference_as_percent_of_the_mean_size": 2.0, "mean_absolute_difference_in_changes_between_members_as_percent_of_their_mean_size": 6.1}, "B2GP-PLYP-D3(BJ) against ωB97M-V": {"on_each_member's_sign": {"agree": 3, "disagree": 0}, "on_each_pair's_order": {"agree": 3, "disagree": 0}, "mean_difference": 0.133, "mean_absolute_difference_as_percent_of_the_mean_size": 1.2, "mean_absolute_difference_in_changes_between_members_as_percent_of_their_mean_size": 7.6}, "CCSD(T) against ωB97M-V": {"on_each_member's_sign": {"agree": 3, "disagree": 0}, "on_each_pair's_order": {"agree": 3, "disagree": 0}, "mean_difference": 0.237, "mean_absolute_difference_as_percent_of_the_mean_size": 2.1, "mean_absolute_difference_in_changes_between_members_as_percent_of_their_mean_size": 3.0}}}]}